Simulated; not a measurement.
{"formula": "Rb2KCu2Cl7", "space_group": "I4/mmm", "property": "plasma frequency and Fermi velocity", "method": {"name": "r²SCAN+U+rVV10 (U = 3 eV on Cu)", "program": "The DFT code and BoltzTraP2 26.3.1", "known_error": "In our tests on 28 metals, its plasma frequencies missed the measured ones by 13% in the median and were mostly too high, most of all in the magnets Fe and FeSn, at 1.7 and 2.6 times the measured."}, "notes": ["BoltzTraP2 interpolated the bands from 198 irreducible k-points. The sums over the Fermi surface are at 300 K, without spin–orbit coupling. The plasma frequency is Drude's, unscreened. All electrons are taken to have one mean free path λ, which isn't calculated. Correlations that make electrons heavier are left out.", "These figures depend on the U, and this method can leave a real Mott insulator metallic.", "These are the figures of the magnetic order that is given, and can change much with that order.", "The remaining notes are on the crystal's structure and ground state.", "r²SCAN+U+rVV10 can choose the wrong magnetic order, or give one to a crystal that really has none."], "caution": "Some of these results are doubtful; see the notes after them.", "structure": {"cell": {"a": 4.902, "c": 24.744}, "sites": [["Rb", "4e", 0, 0, 0.1792], ["K", "2a", 0, 0, 0], ["Cu", "4e", 0, 0, 0.4049], ["Cl", "2b", 0, 0, 0.5], ["Cl", "4e", 0, 0, 0.311], ["Cl", "8g", 0, 0.5, 0.0908]], "relaxed_in": "r²SCAN+U+rVV10 (U = 3 eV on Cu)", "starting_structure": "a calculated one from the Alexandria database"}, "values": {"plasma_frequency_eV": 1.79, "rms_fermi_velocity_1e5_m_per_s": 4.56, "resistivity_times_mean_free_path_1e-16_ohm_m2": 73.7, "lowest_plasma_frequency_eV": 0.03, "highest_plasma_frequency_eV": 2.19, "resistivity_times_mean_free_path_along_best_axis_1e-16_ohm_m2": 49.1, "resistivity_times_mean_free_path_along_worst_axis_1e-16_ohm_m2": null}, "ground_state": {"method": "r²SCAN+U+rVV10", "program": "dft", "energy_above_hull_meV_per_atom": 37, "magnetic_order": "antiferromagnetic"}, "notes_on_the_results": {"notes": ["The plasma frequency is 2.19 eV in the ab plane and 0.03 along c, with a root mean square of 1.79. On their own k-mesh, these sums have 0.15 states per eV and atom at the Fermi level.", "The resistivity times λ is 49.1 × 10⁻¹⁶ Ω m² in the ab plane and over 100000 along c, with a harmonic mean of 73.7. A product of over 999 isn't given as a value, since it is only rough, and the k-mesh's noise can make it far too low.", "A plasma frequency under 0.2 eV may be mostly the k-mesh's noise.", "The remaining notes are on the crystal's structure and ground state.", "The crystal comes out as a metal with its U, which suits insulators: a U favours moments, and an order of charges or orbitals that would open a gap can be missed."]}, "run_times": {"this_property": ["r²SCAN+U+rVV10 single point with band energies, 5 runs (12 atoms, 288 k-points, spin-polarised): from 39 s (bands at 35 k-points) to 2.9 min (bands at 320 k-points) on 16 vCPUs (Intel Xeon), summing to 7.8 min.", "BoltzTraP2, band interpolation and Boltzmann transport, 3 runs (12 atoms, 6 bands): from 3 s (198 irreducible k-points) to 5 s (87 irreducible k-points) on 4 vCPUs (Intel Xeon), summing to 12 s.", "Together these used 2.1 vCPU-hours."]}}